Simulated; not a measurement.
{"series": "Knocking O off fluorinated bixbyite Y₂O₃(111), with 3.1 bridging F per nm², from atom 117", "what_changes": "the kick's angle from the normal, at one azimuth", "about": "These values are gathered from the members' own records, and the series may have further members that aren't given here. A pair of members is compared in the methods that have both. The methods disagree on it if two put it in opposite orders, each by more than any stated margin, and it's otherwise too close to tell if one is within that margin. Signs are counted likewise. A percentage is null where the mean size is within the margin. Agreement between methods doesn't show that they're right.", "quantities": [{"quantity": "the least kick that takes it off, in eV", "methods_and_checks": ["Molecular dynamics in r²SCAN in VASP, on few k-points, with each threshold found to within 3%. Where surfaces are compared, each has one site, chosen for its few bonds to the host, and beside a foreign atom if any is. It needn't be the easiest site. A group's atoms all get the same velocity, and the threshold for a recoil of just one of them could be quite different. A sample was searched again in other functionals. Three thresholds in r²SCAN were checked against electron-beam damage. A threshold's largest part is the energy to free an atom, which was checked by 24 elements' cohesive energies, without zero-point or spin–orbit terms. In r²SCAN those are a mean of 0.36 eV (6%) off, and the differences between elements 0.51 eV (25%), of which 94% have the right sign. The three thresholds meet the marks that were set beforehand, and those differences miss theirs, of 20%. Neither check has a surface of this sort, so it's unchecked."], "members": [{"member": "0°", "r²SCAN": 10.4}, {"member": "25°", "note": "After a weaker kick it comes back while moving fast sideways, and might then bounce off.", "r²SCAN": 12.1}, {"member": "50°", "note": "After a weaker kick it comes back while moving fast sideways, and might then bounce off.", "r²SCAN": 14.7}]}, {"quantity": "the frozen removal energy, in eV", "methods_and_checks": ["In VASP, on few k-points. The energy to take the kicked atoms far away with every atom frozen, theirs and the slab's, as single points on the r²SCAN structure. The slab and the free atoms are each neutral, and each the lowest that a few starting spins led to. The other methods start from r²SCAN's electronic states, and only rVV10 has long-range dispersion. Nothing relaxes, so it's more than a desorption energy. It can't be measured."], "members": [{"member": "0°", "r²SCAN": 9.63, "r²SCAN+rVV10": 9.7, "PBEsol": 9.94, "RPBE": 9.11, "HSE06": 9.3}, {"member": "25°", "r²SCAN": 9.63, "r²SCAN+rVV10": 9.7, "PBEsol": 9.94, "RPBE": 9.11, "HSE06": 9.3}, {"member": "50°", "r²SCAN": 9.63, "r²SCAN+rVV10": 9.7, "PBEsol": 9.94, "RPBE": 9.11, "HSE06": 9.3}], "agreement": {"margin": 0.1, "all methods": {"on_each_member's_sign": {"agree": 3, "disagree": 0}, "on_each_pair's_order": {"agree": 0, "disagree": 0, "too_close_to_tell": 3}}, "r²SCAN+rVV10 against r²SCAN": {"on_each_member's_sign": {"agree": 3, "disagree": 0}, "on_each_pair's_order": {"agree": 0, "disagree": 0, "too_close_to_tell": 3}, "mean_difference": 0.07, "mean_absolute_difference_as_percent_of_the_mean_size": 0.7, "mean_absolute_difference_in_changes_between_members_as_percent_of_their_mean_size": null}, "PBEsol against r²SCAN": {"on_each_member's_sign": {"agree": 3, "disagree": 0}, "on_each_pair's_order": {"agree": 0, "disagree": 0, "too_close_to_tell": 3}, "mean_difference": 0.31, "mean_absolute_difference_as_percent_of_the_mean_size": 3.2, "mean_absolute_difference_in_changes_between_members_as_percent_of_their_mean_size": null}, "RPBE against r²SCAN": {"on_each_member's_sign": {"agree": 3, "disagree": 0}, "on_each_pair's_order": {"agree": 0, "disagree": 0, "too_close_to_tell": 3}, "mean_difference": -0.52, "mean_absolute_difference_as_percent_of_the_mean_size": 5.4, "mean_absolute_difference_in_changes_between_members_as_percent_of_their_mean_size": null}, "HSE06 against r²SCAN": {"on_each_member's_sign": {"agree": 3, "disagree": 0}, "on_each_pair's_order": {"agree": 0, "disagree": 0, "too_close_to_tell": 3}, "mean_difference": -0.33, "mean_absolute_difference_as_percent_of_the_mean_size": 3.4, "mean_absolute_difference_in_changes_between_members_as_percent_of_their_mean_size": null}}}]}